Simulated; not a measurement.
{"formula": "VSb3(PO4)4", "space_group": "Pm", "property": "relaxed structure and formation energy", "method": {"name": "r²SCAN+U (U = 1 eV on V)", "program": "dft", "known_error": "On oxides and halides with a U in our tests, it missed measured formation enthalpies by 0.03 eV per atom and volumes by 1% on average. Its competing phases and elements may have used any of our builds. Put on one zero, their energies agreed within 0.13 meV per atom in nine of ten, but about one magnetic run in fifty ended in another state."}, "notes": ["The values with spin–orbit coupling rest on a further run, with no atom moved and the spins started along c. All the others leave it out.", "The hull is built from a list of measured and predicted phases of these elements, in the same method. Most of those were relaxed by a learned potential and then loosely by DFT, which in a few left the potential's cell as it was.", "The energies of the metals with a U, and of O₂, F₂ and Cl₂, each have a shift that is fitted to measured formation enthalpies.", "A label such as Sb1 counts that element's sites, in the structure's order.", "The formation energy is relative to V's fitted energy, rhombohedral Sb, black P (measured enthalpies usually start from red P or else from white P, which lies higher) and O₂'s fitted energy.", "In our tests on oxides, the gap in r²SCAN with a U missed measured ones by 0.5 eV on average, and was about as often too wide as too narrow.", "r²SCAN+U can choose the wrong magnetic order, or give one to a crystal that really has none."], "caution": "Some of these results are doubtful; see the notes after them.", "values": {"formation_energy_eV_per_atom": -2.148, "energy_above_hull_meV_per_atom": 88, "band_gap_eV": 1.39, "gap_is_direct": false, "least_direct_gap_eV": 1.47, "density_g_per_cm3": 4.11, "volume_Å3_per_atom": 13.41, "magnetic_order": "ferromagnetic", "kind_of_order_is_decided_in_this_method": false, "net_moment_μB_per_formula_unit": 2.0, "formation_energy_with_spin_orbit_eV_per_atom": -2.142, "band_gap_with_spin_orbit_eV": 1.38, "dimensions_of_bonding": 3, "is_polar": true, "nearest_neighbours_Å": {"P–O": 1.51, "V–O": 1.88, "Sb–O": 1.95}, "neighbours": {"V": "6 O at 1.88 to 2.22 Å", "Sb1": "4 O (1 at 1.95, 1 at 2.12 and 2 at 2.18 Å) [SbO₄, all to one side, with angles of 77, 81, 96 and 147°; 2 more O at 2.94 Å]", "Sb2": "6 O (4 at 1.99 to 2.25 and 2 at 2.71 Å) [1 more O at 3.01 Å]", "Sb3": "6 O at 2.09 to 2.42 Å", "P1, P2, P3 and P4": "4 O at 1.51 to 1.57 Å", "O1, O3, O5, O6 and O8": "1 P at 1.52 to 1.57 Å and 1 Sb at 1.95 to 2.12 Å (P–O–Sb 128 to 139°)", "O2 and O4": "1 P at 1.51 to 1.53 Å and 1 V at 1.88 to 2.01 Å (P–O–V 139 to 160°)", "O7 and O11": "1 P at 1.51 to 1.53 Å and 1 Sb at 2.25 to 2.41 Å (P–O–Sb 123 to 127°)", "O9": "1 P at 1.57 Å and 2 Sb at 2.18 and 2.42 Å", "O10": "1 P at 1.54 Å, 1 V at 2.22 Å (P–O–V 131°) and 1 Sb at 2.71 Å", "O12": "1 P at 1.56 Å, 1 V at 2.10 Å and 1 Sb at 2.25 Å"}, "lowest_mixture_of_other_formulas": [{"formula": "SbPO4", "space_group": "P2_1/m", "share_of_atoms": 0.75, "formation_energy_eV_per_atom": -2.124, "structure_is_from": "the Materials Project"}, {"formula": "VPO4", "space_group": "Cmcm", "share_of_atoms": 0.25, "formation_energy_eV_per_atom": -2.574, "structure_is_from": "the Materials Project"}], "energy_above_that_mixture_meV_per_atom": 88}, "structure": {"cell": {"a": 4.961, "b": 6.55, "c": 9.985, "beta": 97.23}, "sites": [["V", "1a", 0.1024, 0, -0.009], ["Sb", "1a", 0.1972, 0, 0.4343], ["Sb", "1b", 0.6884, 0.5, 0.0966], ["Sb", "1b", 0.7885, 0.5, 0.5818], ["P", "1a", 0.711, 0, 0.1677], ["P", "1a", 0.7932, 0, 0.6722], ["P", "1b", 0.1305, 0.5, 0.8889], ["P", "1b", 0.1887, 0.5, 0.3622], ["O", "1a", 0.067, 0, 0.6106], ["O", "1a", 0.4039, 0, 0.1451], ["O", "1a", 0.8074, 0, 0.3192], ["O", "1a", 0.8794, 0, 0.8243], ["O", "1b", 0.1205, 0.5, 0.7338], ["O", "1b", 0.0698, 0.5, 0.2139], ["O", "1b", 0.494, 0.5, 0.3702], ["O", "1b", 0.8269, 0.5, 0.9183], ["O", "2c", 0.0762, 0.3197, 0.4422], ["O", "2c", 0.2699, 0.3046, 0.9494], ["O", "2c", 0.6273, 0.1888, 0.6245], ["O", "2c", 0.841, 0.1775, 0.0939]], "relaxed_in": "r²SCAN+U (U = 1 eV on V)", "before_relaxation": {"source": "a calculated one from the Materials Project", "space_group": "Pm", "cell": {"a": 4.894, "b": 6.856, "c": 10.171, "beta": 94.52}, "sites": [["V", "1a", 0, 0, 0], ["Sb", "1a", 0.3424, 0, 0.4743], ["Sb", "1b", 0.5248, 0.5, 0.07], ["Sb", "1b", 0.8362, 0.5, 0.5558], ["P", "1a", 0.6088, 0, 0.1697], ["P", "1a", 0.8138, 0, 0.6722], ["P", "1b", 0.0618, 0.5, 0.8804], ["P", "1b", 0.2405, 0.5, 0.36], ["O", "1a", 0.1164, 0, 0.642], ["O", "1a", 0.2966, 0, 0.1388], ["O", "1a", 0.6827, 0, 0.3173], ["O", "1a", 0.8078, 0, 0.8219], ["O", "1b", 0.1205, 0.5, 0.7348], ["O", "1b", 0.1386, 0.5, 0.2157], ["O", "1b", 0.5567, 0.5, 0.3717], ["O", "1b", 0.7502, 0.5, 0.8967], ["O", "2c", 0.1232, 0.3257, 0.444], ["O", "2c", 0.2106, 0.3205, 0.9541], ["O", "2c", 0.6467, 0.1736, 0.6021], ["O", "2c", 0.7439, 0.1736, 0.0948]]}}, "notes_on_the_results": {"notes": ["DFT reaches this structure both by itself and after a learned potential has taken the relaxation's first steps. No distortion of lower symmetry was looked for, except any that an order of spins or orbitals brings, so the crystal may be unstable against one.", "The lowest orders that were compared lie within 1 meV per magnetic atom of each other, so in this method the crystal would order only below about 10 K, if at all, unless other pairs of spins couple more strongly.", "The crystal's relaxation moved far from the starting structure.", "Through its 6 O, V shares an edge with 1 P, and corners with 4 Sb and 4 P. Through its 4 O, Sb1 shares corners with 2 Sb (Sb–O–Sb 132°) and 4 P. Through its 6 O, Sb2 shares an edge with 1 P, and corners with 4 V and 4 P. Through its 6 O, Sb3 shares an edge with 1 P, and corners with 2 Sb (Sb–O–Sb 132°) and 4 P. Through its 4 O, each P shares edges with 0 to 1 V and 0 to 1 Sb, and corners with 0 to 2 V and 2 to 4 Sb.", "No other structure of this formula was found to lie lower.", "The magnetic order is undecided, since the lowest states are too close to rank with confidence.", "Occupations of the d shells' natural orbitals, out of 1 for each spin, with U = 1 eV on V: V, majority 0.99 × 2, 0.22, 0.18, 0.16 and minority 0.19, 0.15, 0.11, 0.08, 0.07.", "The electrons with a U may settle in several states, and this is the lowest that a search found in this cell.", "The band gap is indirect, from a point near k = (0.43, 0.5, 0.33) to the zone-boundary point k = (0, 0.5, 0.5). Both edges of the gap belong to the majority spin. The least direct gap within one spin lies at a point near k = (0.39, 0.5, 0.39). Here k is in the reciprocal axes of the conventional cell."]}, "run_times": {"relaxation_and_ground_state": ["The learned potential PET-OMat, first guess at the structure, which DFT may not use (24 atoms): 15 s on 4 vCPUs (Intel Xeon).", "r²SCAN+U single point, 8 runs (24 atoms): from 13 s (30 k-points, light settings) to 40 s (30 k-points, spin-polarised) on 4 vCPUs (AMD EPYC), summing to 3.5 min.", "r²SCAN+U single point, 15 runs (spin-polarised): from 10 s (24 atoms, 36 k-points, light settings) to 51 s (48 atoms, 70 k-points) on 16 vCPUs (AMD EPYC), summing to 5.4 min.", "r²SCAN+U search for the lowest filling of the orbitals, 3 runs (24 atoms, 12 k-points, spin-polarised, light settings): 25 s to 2.4 min each on 4 vCPUs (AMD EPYC), summing to 3.9 min.", "r²SCAN+U relaxation, 2 runs (24 atoms, spin-polarised): 36 s (16 k-points, 13 steps) and 45 s (30 k-points, 9 steps) on 16 vCPUs (AMD EPYC).", "r²SCAN+U single point with band energies, 4 runs (24 atoms, spin-polarised): from 14 s (24 k-points, bands at 16 k-points) to 57 s (140 k-points, bands at 91 k-points) on 16 vCPUs, summing to 2.5 min.", "r²SCAN+U+SOC single point with band energies (24 atoms, 24 k-points, bands at 16 k-points): 31 s on 16 vCPUs (AMD EPYC).", "Together these used 3.1 vCPU-hours."]}}